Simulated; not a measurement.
{"formula": "Mg2PdCuGa4", "space_group": "Amm2", "property": "optical response and colour of a metal", "method": {"name": "r²SCAN", "program": "dft", "known_error": "In our tests on 21 metals, its reflectance near 633 nm missed the measured one by 4 percentage points in the median, but by 19 to 28 in copper, TiN and AuAl₂, and in an earlier test by 38 in VN."}, "notes": ["The spectrum is that of independent particles, without local fields or spin–orbit coupling. The free electrons' damping isn't calculated, but taken as 0.1 eV. The transitions between bands are smeared by 0.1 eV, and their lifetimes, which would smooth peaks and dips, are left out.", "A reflectance is a flat surface's at normal incidence, and the colour is that of its mirror reflection in daylight. They and ε are means over polarisations. The film is free-standing and has that mean ε, and the sunlight is AM1.5G. The sphere is far smaller than the wavelength, and a value for a range is a mean over photon energy. The dip is the lowest clear local minimum from 390 to 750 nm, and its place is only rough.", "The lowest plasmon is taken as the first energy at which ε₁ rises through zero with an ε₂ under 2, or under 5 if that zero is sharp. The strongest peak of energy loss can lie far higher. Over 8 eV ε₁ often grazes zero, so the plasmon can be many eV wide, and another zero could have counted. Its energy hasn't been tested against measurement."], "structure": {"cell": {"a": 6.973, "b": 4.051, "c": 9.286}, "sites": [["Mg", "2a", 0, 0, 0], ["Mg", "2b", 0.5, 0, 0.1461], ["Pd", "2a", 0, 0, 0.2884], ["Cu", "2b", 0.5, 0, 0.8596], ["Ga", "4c", 0.2024, 0, 0.7099], ["Ga", "4c", 0.3094, 0, 0.4373]], "relaxed_in": "r²SCAN", "starting_structure": "a calculated one from the Open Quantum Materials Database"}, "values": {"unscreened_plasma_energy_of_free_electrons_eV": 5.85, "least_unscreened_plasma_energy_over_polarisations_eV": 4.99, "polarisation_of_plasmon_and_onset": "along b", "lowest_plasmon_eV": 14.35, "interband_onset_eV": null, "reflectance_percent": {"450 nm": 64, "550 nm": 61, "633 nm": 61, "650 nm": 62}, "permittivity_at_633_nm": {"ε1": -7.3, "ε2": 22}, "dip_in_reflectance": {"wavelength_nm": 580, "reflectance_percent": 60}, "interband_ε2": {"0.5 eV": 96, "0.75 eV": 57, "1 eV": 41, "1.25 eV": 34, "1.5 eV": 29, "2 eV": 22, "3 eV": 18, "5 eV": 4.9}, "plasmonic_quality_−ε1/ε2_at_633_nm": 0.33, "colour_CIELAB": {"L*": 82, "a*": 0, "b*": -2, "C*": 2}, "sunlight_absorbed_by_an_opaque_piece_percent": 31, "daylight_through_a_10_nm_film_percent": 18, "width_of_hyperbolic_range_eV": 0.0, "absorption_of_a_small_sphere_in_water_um2_per_um3": {"400 to 700 nm": 11, "700 to 1350 nm": 4.2}, "mean_interband_ε2_from_800_to_2500_nm": 48}, "ground_state": {"method": "r²SCAN", "program": "dft", "energy_above_hull_meV_per_atom": 0, "magnetic_order": "none"}, "notes_on_the_results": {"notes": ["The free electrons' plasma energy is 5.85 eV (5.0 along a, 7.0 along b and 5.4 along c). The plasmon is given for light polarised along b, where the crystal conducts best. That polarisation's ε₁ first rises through zero at 1.92 eV, but with an ε₂ of 15 that is too damped to count as a plasmon. The lowest zero that is sharp, or has little loss, is the plasmon at 14.35 eV.", "Up to 8 eV, the mean ε₂ of the transitions between bands has a local peak of 98 at 0.5 eV. For light polarised along b, the ε₂ of the transitions between bands is already over 1 at 0.3 eV, the lowest energy that is looked at, so no onset is given. A clear window, in which it stays under 1 just above the plasmon, is looked for only where the plasmon lies under 5 eV.", "At 633 nm, by axis, ε is −13 + 20i along a, 0.76 + 16i along b and −9.4 + 31i along c. Depending on the polarisation, it reflects 69% along a, 49% along b and 66% along c, a contrast of 19 points by the unrounded values.", "The absorption of a small sphere of it in water has no strong, clear peak between 0.5 and 5 eV, but rises to 97 μm² per μm³ by 5 eV. The sphere's plasmon needs ε₁ near −3.5 and a small ε₂.", "From 1.92 eV to 2.26 eV, ε₁ is negative for one polarisation and positive for another. But to count as hyperbolic it has to be larger in size than ε₂ in both, and no such range is 0.05 eV wide. Within that stretch it comes nearest at 2.08 eV, where ε is −9.4 + 20i along a, 2.0 + 18i along b and −8.0 + 29i along c."]}, "run_times": {"this_property": ["r²SCAN single point with independent-particle optics (8 atoms, 480 k-points, 45 empty bands): 33 min on 4 vCPUs (AMD EPYC)."]}}